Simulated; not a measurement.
{"formula": "Pd3Cu7", "space_group": "C2/m", "property": "plasma frequency and Fermi velocity", "method": {"name": "r²SCAN", "program": "The DFT code and BoltzTraP2 26.3.1", "known_error": "In our tests on 28 metals, its plasma frequencies missed the measured ones by 13% in the median and were mostly too high, most of all in the magnets Fe and FeSn, at 1.7 and 2.6 times the measured."}, "notes": ["BoltzTraP2 interpolated the bands from 3455 irreducible k-points. The sums over the Fermi surface are at 300 K, without spin–orbit coupling. The plasma frequency is Drude's, unscreened. All electrons are taken to have one mean free path λ, which isn't calculated. Correlations that make electrons heavier are left out."], "structure": {"cell": {"a": 13.3, "b": 3.747, "c": 5.191, "beta": 103.64}, "sites": [["Pd", "2a", 0, 0, 0], ["Pd", "4i", 0.197, 0, 0.6084], ["Cu", "2c", 0, 0, 0.5], ["Cu", "4i", 0.1997, 0, 0.1011], ["Cu", "4i", 0.4001, 0, 0.194], ["Cu", "4i", 0.4019, 0, 0.6952]], "relaxed_in": "r²SCAN", "starting_structure": "a calculated one from the Alexandria database"}, "values": {"plasma_frequency_eV": 6.11, "rms_fermi_velocity_1e5_m_per_s": 7.65, "resistivity_times_mean_free_path_1e-16_ohm_m2": 10.8, "lowest_plasma_frequency_eV": 5.69, "highest_plasma_frequency_eV": 6.56, "resistivity_times_mean_free_path_along_best_axis_1e-16_ohm_m2": 9.34, "resistivity_times_mean_free_path_along_worst_axis_1e-16_ohm_m2": 12.0}, "ground_state": {"method": "r²SCAN", "program": "dft", "energy_above_hull_meV_per_atom": 4, "magnetic_order": "none"}, "notes_on_the_results": {"notes": ["The plasma frequency is 6.56 eV at 17° from c, 6.03 at 17° from the normal to the bc plane and 5.69 along b, with a root mean square of 6.11. On their own k-mesh, these sums have 0.31 states per eV and atom at the Fermi level.", "The resistivity times λ is 9.34 × 10⁻¹⁶ Ω m² at 27° from [10−1], 11.3 at 21° from [101] and 12.0 along b, with a harmonic mean of 10.8."]}, "run_times": {"this_property": ["r²SCAN single point with band energies, 12 runs (10 atoms, 405 k-points): from 14 s (bands at 176 k-points) to 32 s (bands at 659 k-points) on 16 vCPUs (AMD EPYC), summing to 4.1 min.", "BoltzTraP2, band interpolation and Boltzmann transport, 3 runs (10 atoms, 5 bands): from 12 s (176 irreducible k-points) to 16 s (1,318 irreducible k-points) on 4 vCPUs (AMD EPYC), summing to 41 s.", "BoltzTraP2, band interpolation and Boltzmann transport (10 atoms, 5 bands, 3,455 irreducible k-points): 33 s on 32 vCPUs (AMD EPYC).", "Together these used 86 vCPU-minutes."]}}